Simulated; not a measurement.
{"title": "On α-cristobalite SiO₂(101) with 4.9 F per nm², GaCl₃ hands one Cl to one Si atom, and leaves with one of the surface's halogen atoms", "sort": "barrier of a ligand exchange", "process": "A model of a step in thermal atomic layer etching. Materials and reagents are varied systematically, so this pair needn't be a known or workable etch.", "equation": "F* + GaCl₃ → Cl* + GaFCl₂", "notation": "A star marks what is bound to the surface. Each gas is the one written molecule, though some would condense or form dimers, as those of Al and Ga do strongly.", "surface": "α-cristobalite SiO₂(101) with 4.9 F per nm². The reacting atom is one of the top Si atoms, chosen for its bonds to F. It starts with 3 O and 1 F as neighbours, of which 1 F is terminal. Only paths that hand the ligand to that atom were searched.", "series": [{"series": "On fluorides and fluorinated surfaces, GaCl₃ hands one Cl to a metal atom, and leaves with one of the surface's halogen atoms", "what_changes": "the surface", "here": "α-cristobalite SiO₂(101) with 4.9 F per nm²"}, {"series": "On α-cristobalite SiO₂(101) with 4.9 F per nm², a reagent hands one Cl to one Si atom, and leaves with one of the surface's halogen atoms", "what_changes": "the reagent", "here": "GaCl₃"}, {"series": "On α-cristobalite SiO₂(101) with 4.9 F per nm², MCl₃ hands one Cl to one Si atom, and leaves with one of the surface's halogen atoms", "what_changes": "the central atom M", "here": "Ga"}, {"series": "On α-cristobalite SiO₂(101) with 4.9 F per nm², GaL₃ hands one L to one Si atom, and leaves with one of the surface's halogen atoms", "what_changes": "the ligand L", "here": "Cl"}], "method": {"slab": "The slab was cut from the bulk crystal, with two sheets of tetrahedra. Its lowest layers are held at the bulk's places, and their cut bonds are capped with H. Its top was annealed with the learned potential PET-MAD-S 1.6, and r²SCAN+rVV10 then chose among several forms. For this record DFT relaxed all but the 40 held atoms of the slab's 104 (Si₃₂H₈O₅₆F₈), in a periodic cell of 12.86 by 12.86 Å at 99° (1.63 nm²) that is 25 Å high.", "dft": "Plane-wave PAW DFT, with a cutoff of 570 eV (around which the plane waves fade out), the Γ point alone, Gaussian smearing of 0.02 eV and a dipole correction. Each gas is one molecule in a box, at the same cutoff. Structures were converged on r²SCAN+rVV10's own forces, to 0.03 eV/Å unless a doubt says otherwise, by our optimiser, in which a learned potential only chooses the next point. Each energy is then a single point with a search for lower electronic states, magnetic ones included. The values in HSE06-D3(BJ), rev-vdW-DF2, RPBE and ωB97M-V are such single points on r²SCAN+rVV10's structures, and not those methods' own minima or saddles. RPBE has no dispersion term, so can put a state that dispersion binds, as it does a large adsorbed molecule, far too high.", "search": "Paths were searched with the potential PET-MAD (PET-MAD-S 1.6, learned from r²SCAN without spin), with D3(BJ) added. From 3 choices of reacting atoms it relaxed 224 poses with the bonds half made, tried to climb from 35 of them to saddles, and drove the bonds from 20 other starts, and found 35 paths, repeats included. 4 of the lowest paths were then tried in DFT. The record gives one that runs downhill from the gas if there is one, and otherwise the lowest, preferring those without side reactions. Each saddle has a negative curvature in DFT, and was followed down on both sides. A lower path, or another reaction altogether, may exist. Any barrier between the gas and the path's start wasn't searched for in DFT. Where a path's products lie above its saddle, it was ranked mostly by their energy in the potential. The potential also searched for deeper bound states, from about 30 starts in which the ligand had already passed. By the potential, none was deep enough for its rise to the products to exceed the path's largest.", "clusters": "A value “on a cluster” is the slab's in ωB97M-V, plus the named method's less ωB97M-V's on H6Cl3F2GaO3Si2, which is cut from each structure around the reacting atoms, with H on its 6 cut bonds. A gas is its own cluster. Those runs are the DFT code's, all-electron and scalar-relativistic, with the functionals in x2c-TZVPPall with added diffuse functions, and with no counterpoise correction. CCSD(T) is on restricted Hartree–Fock orbitals, with a frozen core and frozen natural orbitals, in x2c-TZVPPall, and MP2 adds the step to x2c-QZVPPall with diffuse functions, without extrapolating. Whatever the cluster leaves out, such as most of a molecule's binding by dispersion, stays the hybrid's. As a test of the cut, the change from r²SCAN+rVV10 to ωB97M-V in the barrier differs by 0.00 eV between cluster and slab, or 0% of that value.", "zero_point_terms": "They are harmonic, from the vibrations of 9 atoms at and around the reacting bonds, with all the others held.", "warnings": "The optimiser's points go through the program's interface for dynamics, which can warn of a trajectory's energy whenever the search jumps to an unrelated structure. A real change of electronic state at a given structure shows against its single point, and is then listed as a doubt."}, "known_errors": ["This sort missed our check against the temperatures at which chlorosilanes begin to exchange Cl for F on fluoride powders, which tests only an order. Over 14 cases, the path's highest point over the free reagent in r²SCAN+rVV10 put 16 of 22 like pairs (73%) in the measured order, where the mark was 75% and chance gives 50%. No other reagent or sort of surface was tested. Si(CH₃)₄, which doesn't react, lay above SiCl₄ on 5 of the 5 fluorides that have both values, where the mark was 5 of 6. No single step's measured barrier was found.", "A search with twice the effort and another seed led DFT to a highest saddle or a product over 0.1 eV lower in 8 of 28 repeated cases (by up to 1.19 eV), and to another sort of outcome in 3. On bare oxides alone, it found a lower one in 4 of 7. A finer k-mesh changed 14 cases' energies by 0.003 eV on average (0.4% of their mean size), and by at most 0.01.", "Molecules and crystals passed our check of the changes between like cases, against measured or tabulated enthalpies, which include the vibrations that these energies lack. r²SCAN+rVV10's mean errors, with their shares of the enthalpies' mean size, were 0.17 eV (5%) for 19 sublimations of halides, 0.10 eV (9%) for 13 gaseous dimers and adducts, 0.31 eV (33%) for 9 gas reactions that each exchange two to four F for Cl (half of it from InF₃ alone) and 0.33 eV (35%) for 4 reactions that form gaseous acetylacetonates. In the first two groups its values mostly lie above the enthalpies. On r²SCAN+rVV10's structures the four shares were 4, 8, 50 and 52% in HSE06-D3(BJ); 11, 10, 39 and 46% in rev-vdW-DF2; 43, 42, 41 and 53% in RPBE; 4, 5, 35 and 24% in ωB97M-V.", "Energies are electronic ones, extrapolated to no smearing, with no zero-point, thermal or entropy terms and no spin–orbit coupling. They hold for this slab and coverage, and the slab's size wasn't varied for this case."], "reacting_bonds": {"site_and_mechanism": "Ga goes to a terminal F of the same Si atom", "bonds_to_form": ["Cl107–Si82", "Ga105–F102"], "bonds_to_break": ["Ga105–Cl107"], "bonds_free_to_break_or_stay": ["F102–Si82"]}, "outcome": "Two saddles were found on the path. The step's largest rise is from the path's start to the products apart.", "values": [{"quantity": "barrier", "definition": "The energy of saddle 1 less that of the path's start. It's the path's largest rise from a minimum to a later saddle.", "eV": {"r²SCAN+rVV10": 1.23, "CCSD(T) on a cluster": 1.35, "HSE06-D3(BJ)": 1.26, "rev-vdW-DF2": 1.2, "RPBE": 1.32, "ωB97M-V": 1.27}, "agreement": "The slab's 4 methods with dispersion span 0.07 eV, or 6% of r²SCAN+rVV10's value.", "zero_point_term_to_add_eV": {"r²SCAN+rVV10": -0.02}}, {"quantity": "saddle's energy from the gas", "definition": "The energy of saddle 1 less that of the reactants apart. It's negative where the saddle lies below the gas's level.", "eV": {"r²SCAN+rVV10": 0.71, "CCSD(T) on a cluster": 0.89, "HSE06-D3(BJ)": 0.72, "rev-vdW-DF2": 0.83, "RPBE": 1.5, "ωB97M-V": 0.74}, "agreement": "The slab's 4 methods with dispersion agree on the sign, and span 0.12 eV, or 17% of r²SCAN+rVV10's value. RPBE, without dispersion, has the same sign as r²SCAN+rVV10.", "zero_point_term_to_add_eV": {"r²SCAN+rVV10": 0.0}}, {"quantity": "reverse barrier", "definition": "The energy of saddle 1 less that of the path's end. It's the largest such rise on the way back from the path's end.", "eV": {"r²SCAN+rVV10": 0.49, "CCSD(T) on a cluster": 0.57, "HSE06-D3(BJ)": 0.5, "rev-vdW-DF2": 0.47, "RPBE": 0.5, "ωB97M-V": 0.51}, "agreement": "The slab's 4 methods with dispersion span 0.04 eV, or 8% of r²SCAN+rVV10's value.", "zero_point_term_to_add_eV": {"r²SCAN+rVV10": 0.0}}, {"quantity": "largest rise", "definition": "Each method's own largest rise from one state to a later one, between the reactants and the products, among the states that it calculated. In r²SCAN+rVV10 it's from the path's start to the products apart.", "eV": {"r²SCAN+rVV10": 1.41, "CCSD(T) on a cluster": 1.39, "HSE06-D3(BJ)": 1.38, "rev-vdW-DF2": 1.2, "RPBE": 1.5, "ωB97M-V": 1.39}, "agreement": "The slab's 4 methods with dispersion span 0.21 eV, or 15% of r²SCAN+rVV10's value.", "zero_point_term_to_add_eV": {"r²SCAN+rVV10": -0.03}}, {"quantity": "adsorption energy", "definition": "The energy of the path's start less that of the reactants apart. It's negative where the gas binds. That state is a chemically bound adduct, with Ga105–F102 formed. Only places near the reacting sites were searched.", "eV": {"r²SCAN+rVV10": -0.52, "CCSD(T) on a cluster": -0.47, "HSE06-D3(BJ)": -0.53, "rev-vdW-DF2": -0.37, "RPBE": 0.18, "ωB97M-V": -0.52}, "agreement": "The slab's 4 methods with dispersion agree on the sign, and span 0.16 eV, or 31% of r²SCAN+rVV10's value. RPBE, without dispersion, has the opposite sign to r²SCAN+rVV10.", "zero_point_term_to_add_eV": {"r²SCAN+rVV10": 0.01}}, {"quantity": "reaction energy", "definition": "The energy of the products apart less that of the reactants apart. It's negative where the step releases energy. The surface after was relaxed from this path's end, and may not be in its lowest form.", "eV": {"r²SCAN+rVV10": 0.89, "CCSD(T) on a cluster": 0.92, "HSE06-D3(BJ)": 0.84, "rev-vdW-DF2": 0.82, "RPBE": 0.85, "ωB97M-V": 0.87}, "agreement": "The slab's 4 methods with dispersion agree on the sign, and span 0.07 eV, or 8% of r²SCAN+rVV10's value. RPBE, without dispersion, has the same sign as r²SCAN+rVV10.", "zero_point_term_to_add_eV": {"r²SCAN+rVV10": -0.02}}, {"quantity": "reaction energy before anything leaves", "definition": "The energy of the path's end less that of the reactants apart.", "eV": {"r²SCAN+rVV10": 0.22, "CCSD(T) on a cluster": 0.32, "HSE06-D3(BJ)": 0.22, "rev-vdW-DF2": 0.37, "RPBE": 1.0, "ωB97M-V": 0.23}, "agreement": "The slab's 4 methods with dispersion agree on the sign, and span 0.15 eV, or 68% of r²SCAN+rVV10's value. RPBE, without dispersion, has the same sign as r²SCAN+rVV10.", "zero_point_term_to_add_eV": {"r²SCAN+rVV10": 0.0}}, {"quantity": "desorption energy of what leaves", "definition": "The energy of the products apart less that of the path's end. It includes the surface's relaxation afterwards, and no barrier to it was searched for.", "eV": {"r²SCAN+rVV10": 0.66, "CCSD(T) on a cluster": 0.6, "HSE06-D3(BJ)": 0.62, "rev-vdW-DF2": 0.46, "RPBE": -0.15, "ωB97M-V": 0.64}, "agreement": "The slab's 4 methods with dispersion agree on the sign, and span 0.20 eV, or 30% of r²SCAN+rVV10's value. RPBE, without dispersion, has the opposite sign to r²SCAN+rVV10.", "zero_point_term_to_add_eV": {"r²SCAN+rVV10": -0.02}}], "rate_constants": {"about": "log₁₀ of rates in s⁻¹ over one saddle at one site, by harmonic transition-state theory. Each takes its method's energies, and r²SCAN+rVV10's quantum vibrations of the atoms that the zero-point terms cover, with those under 50 cm⁻¹ raised to that. The spread is that of the methods with dispersion. It isn't the whole error, since tunnelling, other paths, anharmonic motion and the other atoms' entropy are left out. None is given where a barrier is too low for the theory, or from a molecule that the method binds by under 3kT. They haven't been checked against measurements, and aren't rates of growth or etching.", "tables": [{"of": "From the gas over saddle 1. It's for a free site and an ideal gas at 1 Torr, and holds while adsorbed molecules mostly desorb again. None is given where they would mostly fill the site. The products lie above this saddle, so the whole step can be far slower.", "rates": [{"celsius": 150, "log10_per_second": {"r²SCAN+rVV10": -8.4, "CCSD(T) on a cluster": -10.4, "HSE06-D3(BJ)": -8.5, "rev-vdW-DF2": -9.8, "RPBE": -17.8, "ωB97M-V": -8.7}, "spread_in_decades": 2.0}, {"celsius": 250, "log10_per_second": {"r²SCAN+rVV10": -6.6, "CCSD(T) on a cluster": -8.3, "HSE06-D3(BJ)": -6.7, "rev-vdW-DF2": -7.8, "RPBE": -14.2, "ωB97M-V": -6.9}, "spread_in_decades": 1.7}, {"celsius": 350, "log10_per_second": {"r²SCAN+rVV10": -5.4, "CCSD(T) on a cluster": -6.8, "HSE06-D3(BJ)": -5.5, "rev-vdW-DF2": -6.3, "RPBE": -11.8, "ωB97M-V": -5.6}, "spread_in_decades": 1.4}]}, {"of": "From the path's start over saddle 1. The molecule can desorb instead, so this doesn't rank gases by how readily they react. The products lie above this saddle, so the whole step can be far slower.", "rates": [{"celsius": 150, "log10_per_second": {"r²SCAN+rVV10": -2.6, "CCSD(T) on a cluster": -4.0, "HSE06-D3(BJ)": -2.9, "rev-vdW-DF2": -2.2, "RPBE": null, "ωB97M-V": -2.9}, "spread_in_decades": 1.8}, {"celsius": 250, "log10_per_second": {"r²SCAN+rVV10": 0.2, "CCSD(T) on a cluster": -0.9, "HSE06-D3(BJ)": 0.0, "rev-vdW-DF2": 0.5, "RPBE": null, "ωB97M-V": -0.1}, "spread_in_decades": 1.4}, {"celsius": 350, "log10_per_second": {"r²SCAN+rVV10": 2.1, "CCSD(T) on a cluster": 1.2, "HSE06-D3(BJ)": 1.9, "rev-vdW-DF2": 2.4, "RPBE": null, "ωB97M-V": 1.9}, "spread_in_decades": 1.2}]}, {"of": "Backwards from the path's end over saddle 1. The molecule can desorb instead, so this doesn't rank gases by how readily they react.", "rates": [{"celsius": 150, "log10_per_second": {"r²SCAN+rVV10": 6.1, "CCSD(T) on a cluster": 5.1, "HSE06-D3(BJ)": 5.9, "rev-vdW-DF2": 6.3, "RPBE": null, "ωB97M-V": 5.8}, "spread_in_decades": 1.2}, {"celsius": 250, "log10_per_second": {"r²SCAN+rVV10": 7.2, "CCSD(T) on a cluster": 6.4, "HSE06-D3(BJ)": 7.0, "rev-vdW-DF2": 7.4, "RPBE": null, "ωB97M-V": 6.9}, "spread_in_decades": 1.0}, {"celsius": 350, "log10_per_second": {"r²SCAN+rVV10": 7.9, "CCSD(T) on a cluster": 7.3, "HSE06-D3(BJ)": 7.8, "rev-vdW-DF2": 8.1, "RPBE": null, "ωB97M-V": 7.7}, "spread_in_decades": 0.8}]}]}, "notes": ["The bond Ga105–F102 is already made at the path's start, so the reagent is chemically bound there, and any barrier to that bond's forming is unknown."], "states": {"about": "All of these are r²SCAN+rVV10's, unless a key names another method. An atom's number is its place in the cell, and a bonded neighbour is any atom within about 1.3 times the sum of the covalent radii, which at a saddle can be a mere contact. Energies count from the surface before the step, with any arriving gas far away. An imaginary wavenumber is from DFT's curvature along a direction that the optimiser's model gave, so its size is a lower limit. A slab's gap and edges are those of the whole thin slab at its k-points, surface states and underside included, so they aren't the material's own. Where a molecule has no bound empty level, its LUMO is a state of its box. The dipole is the whole cell's, and is positive where its positive end is on top.", "in_order": [{"state": "the surface before the step", "is": "a minimum", "lengths_Å": {"F102–Si82": 1.57}, "bonded_neighbours_Å": {"Si82": "F102 1.57, O86 1.61, O80 1.61, O58 1.62", "F102": "Si82 1.57"}, "bader_charges_e": {"Si82": 3.37, "F102": -0.86}, "gap_eV": {"r²SCAN+rVV10": 7.07, "HSE06-D3(BJ)": 8.23}, "band_edges_from_the_vacuum_eV": {"r²SCAN+rVV10": {"highest_filled": -9.39, "lowest_empty": -2.32}, "HSE06-D3(BJ)": {"highest_filled": -10.29, "lowest_empty": -2.06}}, "dipole_e_Å": -1.07}, {"state": "the arriving gas", "is": "a molecule of GaCl₃", "lengths_Å": {"Ga105–Cl107": 2.1}, "bonded_neighbours_Å": {"Ga105": "Cl108 2.10, Cl107 2.10, Cl106 2.10", "Cl107": "Ga105 2.10"}, "bader_charges_e": {"Ga105": 1.61, "Cl107": -0.54}, "homo_lumo_gap_eV": {"r²SCAN+rVV10": 5.66, "HSE06-D3(BJ)": 6.6}}, {"state": "the path's start", "is": "a minimum", "energy_eV": -0.52, "lengths_Å": {"Cl107–Si82": 3.7, "Ga105–F102": 2.29, "Ga105–Cl107": 2.13, "F102–Si82": 1.6}, "bonded_neighbours_Å": {"Si82": "O86 1.59, O80 1.60, O58 1.61, F102 1.60", "F102": "Si82 1.60, Ga105 2.29", "Ga105": "Cl106 2.10, Cl108 2.12, Cl107 2.13, F102 2.29", "Cl107": "Ga105 2.13"}, "bader_charges_e": {"Si82": 3.37, "F102": -0.87, "Ga105": 1.67, "Cl107": -0.56, "sum over the atoms from the gas": 0.01}, "gap_eV": {"r²SCAN+rVV10": 5.67, "HSE06-D3(BJ)": 6.62}, "dipole_e_Å": -1.29}, {"state": "saddle 1", "is": "a saddle", "energy_eV": 0.71, "lengths_Å": {"Cl107–Si82": 2.17, "Ga105–F102": 1.82, "Ga105–Cl107": 2.39, "F102–Si82": 2.14}, "angles_deg": {"Ga105–Cl107–Si82": 92, "F102–Si82–Cl107": 76, "Cl107–Ga105–F102": 77, "Si82–F102–Ga105": 112}, "imaginary_wavenumber_per_cm": 85, "bonded_neighbours_Å": {"Si82": "O86 1.61, O58 1.62, O80 1.63, F102 2.14, Cl107 2.17", "F102": "Ga105 1.82, Si82 2.14", "Ga105": "F102 1.82, Cl106 2.09, Cl108 2.10, Cl107 2.39", "Cl107": "Si82 2.17, Ga105 2.39"}, "bader_charges_e": {"Si82": 3.3, "F102": -0.78, "Ga105": 1.75, "Cl107": -0.69}, "gap_eV": {"r²SCAN+rVV10": 5.98, "HSE06-D3(BJ)": 6.94}, "dipole_e_Å": -0.95}, {"state": "intermediate 1", "is": "a minimum", "energy_eV": 0.25, "lengths_Å": {"Cl107–Si82": 2.06, "Ga105–F102": 1.75, "Ga105–Cl107": 2.69, "F102–Si82": 3.67}}, {"state": "saddle 2", "is": "a saddle", "energy_eV": 0.38, "lengths_Å": {"Cl107–Si82": 2.02, "Ga105–F102": 1.74, "Ga105–Cl107": 3.83, "F102–Si82": 3.84}, "angles_deg": {"Ga105–Cl107–Si82": 92, "F102–Si82–Cl107": 73, "Cl107–Ga105–F102": 75, "Si82–F102–Ga105": 97}, "imaginary_wavenumber_per_cm": 22, "bonded_neighbours_Å": {"Si82": "O86 1.61, O80 1.61, O58 1.62, Cl107 2.02", "F102": "Ga105 1.74", "Ga105": "F102 1.74, Cl106 2.09, Cl108 2.09", "Cl107": "Si82 2.02"}, "bader_charges_e": {"Si82": 3.3, "F102": -0.72, "Ga105": 1.77, "Cl107": -0.78}, "gap_eV": {"r²SCAN+rVV10": 5.79, "HSE06-D3(BJ)": 6.8}, "dipole_e_Å": -0.88}, {"state": "the path's end", "is": "a minimum", "energy_eV": 0.22, "lengths_Å": {"Cl107–Si82": 2.01, "Ga105–F102": 1.75, "Ga105–Cl107": 4.86, "F102–Si82": 4.09}, "bonded_neighbours_Å": {"Si82": "O86 1.61, O80 1.62, O58 1.62, Cl107 2.01", "F102": "Ga105 1.75", "Ga105": "F102 1.75, F99 2.21, Cl106 2.09, Cl108 2.10", "Cl107": "Si82 2.01"}, "bader_charges_e": {"Si82": 3.3, "F102": -0.73, "Ga105": 1.81, "Cl107": -0.77}, "gap_eV": {"r²SCAN+rVV10": 6.0, "HSE06-D3(BJ)": 6.96}, "dipole_e_Å": -1.09, "other_bonds_since_the_reactants": "F99–Ga105 formed"}, {"state": "the surface after the step", "is": "a minimum", "lengths_Å": {"Cl107–Si82": 2.01}, "bonded_neighbours_Å": {"Si82": "O86 1.61, O80 1.61, O58 1.62, Cl107 2.01", "Cl107": "Si82 2.01"}, "bader_charges_e": {"Si82": 3.3, "Cl107": -0.77}, "gap_eV": {"r²SCAN+rVV10": 6.83, "HSE06-D3(BJ)": 7.82}, "band_edges_from_the_vacuum_eV": {"r²SCAN+rVV10": {"highest_filled": -9.06, "lowest_empty": -2.23}, "HSE06-D3(BJ)": {"highest_filled": -9.79, "lowest_empty": -1.97}}, "dipole_e_Å": -0.99}, {"state": "the leaving gas", "is": "a molecule of GaCl₂F", "lengths_Å": {"Ga105–F102": 1.73}, "bonded_neighbours_Å": {"F102": "Ga105 1.73", "Ga105": "F102 1.73, Cl108 2.09, Cl106 2.09"}, "bader_charges_e": {"F102": -0.7, "Ga105": 1.76}, "homo_lumo_gap_eV": {"r²SCAN+rVV10": 5.87, "HSE06-D3(BJ)": 6.82}}]}, "structures": {"about": "Positions in Å of the reacting groups and the atoms that hold them, with the vacuum along +z. The minima and saddles are r²SCAN+rVV10's. The slab is periodic in its plane, so two bonded atoms may be printed a cell apart.", "the path's start": "O58 3.63 1.47 11.75; O80 2.16 3.53 12.39; Si82 3.49 2.72 12.74; O86 4.79 3.65 12.78; F99 8.80 4.74 13.78; F102 3.35 2.16 14.24; Ga105 4.40 3.03 16.07; Cl106 3.36 1.89 17.49; Cl107 3.76 5.01 15.64; Cl108 6.35 2.44 15.47", "saddle 1": "O58 3.74 1.40 11.95; O80 2.43 3.55 12.26; Si82 3.65 2.68 12.93; O86 4.90 3.69 12.89; F99 8.83 4.70 13.75; F102 4.95 1.55 14.19; Ga105 4.46 1.65 15.94; Cl106 3.92 -0.18 16.80; Cl107 2.58 2.59 14.81; Cl108 5.49 3.20 16.92", "saddle 2": "O58 3.69 1.53 11.75; O80 2.24 3.58 12.39; Si82 3.55 2.73 12.81; O86 4.84 3.68 12.82; F99 8.73 4.65 13.81; F102 7.07 2.37 14.30; Ga105 6.78 3.27 15.76; Cl106 7.39 2.33 17.52; Cl107 3.33 2.00 14.69; Cl108 5.88 5.15 15.66", "the path's end": "O58 3.70 1.53 11.74; O80 2.25 3.59 12.38; Si82 3.53 2.72 12.83; O86 4.84 3.67 12.83; F99 8.75 4.67 13.79; F102 7.30 2.45 14.39; Ga105 7.70 3.74 15.50; Cl106 9.33 3.41 16.78; Cl107 3.25 1.97 14.67; Cl108 6.23 5.21 15.76"}, "run_times": ["search for a molecule's low forms with the learned potential OrbMol-v2, 2 runs (4 atoms): 10 to 20 s each on 8 vCPUs (AMD EPYC, Intel Xeon).", "search for the step's paths with the learned potential PET-MAD and D3(BJ) (108 atoms): 2,069 s on 16 vCPUs (Intel Xeon).", "r²SCAN+rVV10 relaxation, with the learned potential PET-MAD choosing the steps, 6 runs (104 to 108 atoms): 36 to 238 s each on 16 vCPUs (AMD EPYC, Intel Xeon).", "r²SCAN+rVV10 single point, with a search for lower electronic states, 11 runs (104 to 108 atoms): 45 to 124 s each on 16 vCPUs (AMD EPYC, AMD EPYC 9755, Intel Xeon, Intel Xeon 6975P-C).", "r²SCAN+rVV10 relaxation of a molecule in the DFT code, with the learned potential PET-MAD choosing the steps, 3 runs (4 atoms): 30 to 40 s each on 8 vCPUs (AMD EPYC, Intel Xeon).", "r²SCAN+rVV10 single point of a molecule in the DFT code, with a search for lower electronic states, 5 runs (4 atoms): 28 to 58 s each on 8 vCPUs (AMD EPYC, Intel Xeon).", "r²SCAN+rVV10 search for saddles and their ends in the DFT code, with the learned potential PET-MAD choosing the steps (108 atoms): 2,926 s on 16 vCPUs (Intel Xeon).", "rev-vdW-DF2 single point of a molecule in the DFT code, with a search for lower electronic states, 4 runs (4 atoms): 19 to 51 s each on 8 vCPUs (AMD EPYC, Intel Xeon).", "RPBE single point of a molecule in the DFT code, with a search for lower electronic states, 4 runs (4 atoms): 12 to 27 s each on 8 vCPUs (AMD EPYC, Intel Xeon).", "HSE06-D3(BJ) single point of a molecule in the DFT code, with a search for lower electronic states, 4 runs (4 atoms): 27 to 41 s each on 8 vCPUs (AMD EPYC, Intel Xeon).", "ωB97M-V single point of a molecule in the DFT code, with a search for lower electronic states, 4 runs (4 atoms): 53 to 124 s each on 8 vCPUs (AMD EPYC, Intel Xeon).", "rev-vdW-DF2 single point, with a search for lower electronic states, 3 runs (104 atoms): 32 to 58 s each on 16 vCPUs (AMD EPYC).", "RPBE single point, with a search for lower electronic states, 3 runs (104 atoms): 19 to 37 s each on 16 vCPUs (AMD EPYC).", "HSE06-D3(BJ) single point, with a search for lower electronic states, 2 runs (104 atoms): 16 to 18 s each on one H200.", "ωB97M-V single point, with a search for lower electronic states, 2 runs (104 atoms): 29 to 30 s each on one H200.", "rev-vdW-DF2 single points on 5 structures in the DFT code, with a search for lower electronic states (108 atoms): 314 s on 16 vCPUs (AMD EPYC).", "RPBE single points on 5 structures in the DFT code, with a search for lower electronic states (108 atoms): 149 s on 16 vCPUs (AMD EPYC).", "HSE06-D3(BJ) single points on 5 structures in the DFT code, with a search for lower electronic states (108 atoms): 68 s on one H100.", "ωB97M-V single points on 5 structures in the DFT code, with a search for lower electronic states (108 atoms): 152 s on one H100.", "r²SCAN+rVV10 force constants by finite differences in the DFT code, 6 runs (104 to 108 atoms): 197 to 885 s each on 16 vCPUs (AMD EPYC, AMD EPYC 9755, Intel Xeon).", "r²SCAN+rVV10 force constants by finite differences in the DFT code, 2 runs (4 atoms): 115 to 168 s each on 8 vCPUs (AMD EPYC, Intel Xeon).", "search for bound states with the learned potential PET-MAD and D3(BJ) (108 atoms): 232 s on 16 vCPUs (AMD EPYC).", "HSE06-D3(BJ) single point, with a search for lower electronic states (104 atoms): 127 s on 16 vCPUs (AMD EPYC).", "ωB97M-V single point, with a search for lower electronic states (104 atoms): 360 s on 16 vCPUs (AMD EPYC).", "search for low forms with the learned potential PET-MAD and D3(BJ) (104 atoms): 664 s on 16 vCPUs (AMD EPYC).", "r²SCAN+rVV10 relaxation of a molecule in the DFT code, with the learned potential OrbMol-v2 choosing the steps, 2 runs (4 atoms): 14 to 19 s each on 16 vCPUs (AMD EPYC).", "single points of a molecule or a capped cluster in HSE06-D3(BJ), ωB97M-V, r²SCAN+rVV10, in a triple-zeta basis, in the DFT code, 8 runs (4 to 17 atoms): 7 to 33 s each on 8 vCPUs (AMD EPYC).", "CCSD(T) of a molecule or a capped cluster in a triple-zeta basis, with MP2 in a quadruple-zeta one, in the DFT code, 2 runs (13 atoms): 25 to 67 s each on 16 vCPUs (AMD EPYC, Intel Xeon).", "CCSD(T) of a molecule or a capped cluster in a triple-zeta basis, with MP2 in a quadruple-zeta one, in the DFT code, 2 runs (4 atoms): 18 to 19 s each on 8 vCPUs (AMD EPYC).", "CCSD(T) of a molecule or a capped cluster in a triple-zeta basis, with MP2 in a quadruple-zeta one, in the DFT code, 4 runs (17 atoms): 80 to 447 s each on 32 vCPUs (AMD EPYC, Intel Xeon)."]}